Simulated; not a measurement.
{"step": "SiH4* + Br* → SiH3* + HBr*", "face": "HfSi(210)", "about": "Part of a network of reactions for the thermal atomic layer deposition of HfSi on itself. The slab was cut from the crystal at rev-vdW-DF2's lattice (a = 6.878, b = 3.778, c = 5.234 Å), and is 6.0 Å thick, with its lowest 42% of atoms held and Si outermost. In rev-vdW-DF2 it had the lowest surface energy of 39 endings of 9 low-index faces that aren't polar, each in its smallest cell, at chemical potentials midway between those of the film's equilibria with its two neighbouring solids. In rev-vdW-DF2's tests of this slab with Cl, CO and an adatom, a finer k-mesh than the energies' moved an energy of adsorption by up to 0.004 eV (0.2%), a wider cell (where the site was the same) by 0.009 eV (0.5%), and more held layers by 0.07 eV (4.1%), where the percentages are of those energies' mean size.", "method": "Plane-wave PAW DFT in our DFT code. rev-vdW-DF2 made the structures and vibrations, from starts that learned potentials proposed, and r²SCAN+rVV10, optB88-vdW and RPBE are single points on those structures. optB88-vdW is close kin to rev-vdW-DF2, so their agreement shows little, and RPBE has no dispersion, so it binds large fragments too weakly. A star marks what is adsorbed. Each fragment is alone in its cell on a clean face, where a film that grows is crowded and rough. Energies are electronic, with no zero-point energy unless they say so. The slab is Hf24Si24, with its lowest 20 atoms held, in a cell of 1.07 nm² by 22.5 Å, with a dipole correction. Its k-mesh is 2×2 shifted for structures and 3×3 for energies, which are extrapolated from a Gaussian smearing of 0.2 eV. Each energy had a search for lower electronic states. rev-vdW-DF2's also tested for a magnet, and the other methods have spin only where it found one. Reactants and products are each at their lowest found, and apart, from runs that aren't among those timed here. For a metal complex that any cycle doses, a whole silane, H2, O2, O3 and N2O, that is only among the forms in which it lands from the gas.", "search": "The learned potential PET-MAD began 36 scans and 80 guesses with the bonds half made, and refined the lowest.", "known_errors": ["Against 9 binding energies of H, O and small molecules on Ru, Rh and Ir, derived from measurements, the mean absolute error was 0.33 eV (29% of the mean size) in rev-vdW-DF2, 0.49 (43%) in r²SCAN+rVV10, 0.33 (29%) in optB88-vdW and 0.29 (25%) in RPBE. In rev-vdW-DF2, all of them were too strong. RPBE's error is mostly that of NH₃ and two alkanes, which it binds too weakly or not at all. In rev-vdW-DF2, 7 differences between them of over 0.2 eV (0.61 on average) were 25% off, and 100% had the right sign. So rev-vdW-DF2 missed our pass mark (0.2 eV and 25%, with differences under 50% off and 85% right in sign). Trends between faces are barely tested. No measured case had a halogen, a precursor or a large ligand, or was on Mo or a compound.", "A random 162 steps were searched again on PET-MAD alone, about three times as hard and from another seed. In rev-vdW-DF2 its top was over 0.1 eV lower (about 14% of a typical barrier) in 24, and that much higher in 11. Only 10 of the lower ones were converged saddles that lead to the products, and those were at most 0.5 eV lower.", "As a test of the program alone, VASP made r²SCAN+rVV10 single points on the same structures for 1099 steps of smaller fragments without spin. Its barriers differed from our DFT code's by a mean 0.004 eV (0.6% of their mean size), and by at most 0.03."], "outcome": "Its barrier is unknown, which doesn't show that the step is slow. The search with the potential found no path from these reactants to these products.", "reaction_energy_eV": {"rev-vdW-DF2": 1.43, "r²SCAN+rVV10": 1.48, "optB88-vdW": 1.55, "RPBE": 1.46, "range": "0.12 eV, 8% of their mean size (0.12 eV without RPBE)", "signs": "agree"}, "run_times": ["a search for a fragment's poses with the learned potential PET-MAD (53 atoms): 121 s on 16 vCPUs (Intel Xeon).", "a search for a step's saddles with the learned potential PET-MAD (54 atoms): 686 s on 16 vCPUs (AMD EPYC)."]}